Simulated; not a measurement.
{"formula": "CeO2", "space_group": "Fm-3m", "property": "point defect", "of": {"defect": "interstitial Ce"}, "method": {"name": "r²SCAN supercell at one k-point, searched from several starting structures in PBEsol, relaxed in VASP, given its energies by single points in our DFT code, corrected for its size, and set against HSE06's band edges, with VASP's changes of energy in a larger supercell of 117 atoms", "program": "VASP 6.6.1 for the supercells' structures, with our DFT code for their energies, our DFT code for the band edges and the permittivity, and pydefect 0.10.1 for the correction", "known_error": "This sort of defect wasn't checked systematically, but donors' levels deeper than 0.1 eV were 0.4 eV from measured ones on average, and anion vacancies' 0.6 eV; formation energies were 0.5 eV off for Schottky and Frenkel pairs, nearly all in halides, and a like calculation of neutral oxygen vacancies was 0.8 eV off; those tests had no larger supercell. All those tests but the oxygen vacancies' had VASP's energies for the supercells, and not our DFT code's. The cells weren't relaxed again in our DFT code, which would usually change the energies only slightly. A capture's relaxation and emission peak are more sensitive to that."}, "notes": ["Charges from +4 to 0 were calculated, in a supercell of 60 atoms whose images lie 10.2 Å apart. There, at one mean-value k-point, away from Γ, VASP relaxed eleven defect structures with PBEsol, and then, with r²SCAN, the best at each charge that the defect held. A relaxation stops, often at its first step in the second functional, once it is predicted to gain under 4 meV more in the first or 8 meV in the second, and that gain is counted. One that runs out of steps may have up to 50 meV left. The size correction (after Kumagai and Oba) uses a static permittivity of 29.", "The remaining notes are on the crystal's structure and ground state.", "The gap in r²SCAN is typically 20 to 30% too narrow, by our tests."], "caution": "Some of these results are doubtful; see the notes after them.", "structure": {"cell": {"a": 5.438}, "sites": [["Ce", "4a", 0, 0, 0], ["O", "8c", 0.25, 0.25, 0.25]], "relaxed_in": "r²SCAN", "starting_structure": "a measured one from the Crystallography Open Database"}, "values": {"host_band_gap_eV": 3.51, "stable_charges": [4, 3, 2, 1], "further_charges_may_be_stable": true, "transition_levels": [{"charges": "+4/+3", "above_valence_band_eV": 2.4, "below_conduction_band_eV": 1.11}, {"charges": "+3/+2", "above_valence_band_eV": 2.48, "below_conduction_band_eV": 1.03}, {"charges": "+2/+1", "above_valence_band_eV": null, "below_conduction_band_eV": null}], "formation_energy_with_fermi_level_at_valence_band_top_eV": {"+4": -5.32, "+3": -2.92, "+2": -0.44, "+1": null}, "formation_energy_with_fermi_level_in_mid_gap_eV": 1.7, "growth_for_these_energies": {"favours_the_defect": "most", "chemical_potentials_from_elements_at_0_K_eV": {"Ce": -4.66}, "in_equilibrium_with": ["solid Ce₁₁O₂₀ from the Materials Project"]}, "opposite_growth": {"chemical_potentials_from_elements_at_0_K_eV": {"Ce": -8.95}, "in_equilibrium_with": ["O₂ gas at 1000 K and 1 bar"], "adds_to_formation_energy_eV": 4.3}, "unpaired_electrons": {"+4": 0, "+3": 1, "+2": 2}, "capture_of_a_carrier": {"charge_before": 3, "captures": "hole", "zero_phonon_line_eV": 2.4, "relaxation_energy_eV": 0.36, "mean_phonon_energy_meV": null, "huang_rhys_factor": null, "classical_barrier_to_nonradiative_capture_eV": null, "emission_peak_if_radiative_eV": 2.04, "emission_width_at_300_K_eV": 0.32}}, "ground_state": {"method": "r²SCAN", "program": "our DFT code", "energy_above_hull_meV_per_atom": 0, "magnetic_order": "none"}, "notes_on_the_results": {"notes": ["Aligned by the mean electrostatic potential, HSE06's valence-band top lies 0.56 eV below r²SCAN's, and its conduction-band bottom 0.79 eV above r²SCAN's, whose gap is 2.16 eV with the supercell's settings. Unless it is said below, a deep level stays put while those edges move, so its depth changes by that edge's shift.", "The formation energies and levels are from single points in our DFT code with r²SCAN, at the same k-point, on the structures that VASP relaxed: the perfect cell's and the defect's at charges of +4, +3, +2 and 0. The elements' energies are our DFT code's too, as the chemical potentials are. The structures, the spins, the orbitals that decide which states count, the band masses, the changes in the larger supercell and the relaxation that follows a capture are VASP's. So are r²SCAN's own gap and band edges above.", "With r²SCAN, VASP also relaxed the states that are stable or nearly so in a larger supercell, of 117 atoms whose images lie 12.8 Å apart, and corrected them likewise. That changed their energies by −0.13 eV at +4, −0.19 eV at +3 and −0.22 eV at +2. The results include those changes, while the structures, the relaxation that follows a capture and any other state's energy are the first cell's. Counting from the valence-band top, the first cell alone gave (+4/+3) at 2.45 eV; (+3/+2) at 2.51 eV; (+2/+1) not settled; (+1/0) not settled. A still larger cell might move the formation energy by up to as much again, either way.", "The level (+2/+1) isn't given: a further electron may well be held like the one before it, but this method can't show how deeply. It isn't known whether the defect can turn negative.", "At a charge of +4, it has 8 O at 2.32 Å. At a charge of +3, with one unpaired electron and 66% of the atoms' spin on five Ce, it has 8 O at 2.33 Å. At a charge of +2, with two unpaired electrons and 73% of the atoms' spin on seven Ce, it has 8 O at 2.33 Å.", "From its element at 0 K, whatever else that would form, it costs 4.66 eV less.", "At a charge of +3 the defect can capture a hole from the valence-band top, which frees 2.40 eV. The atoms then move, by 0.3 amu^½ Å in mass-weighted distance, and give 0.36 eV to phonons, so the emission peaks at 2.04 eV. Of that relaxation, 0.31 eV is the correction for the cell's size, mostly for the ions' polarisation beyond it. The motion and its forces are only those within the cell. They relax too little within the cell for the phonons' energy to be told from noise, but by a classical estimate the band is 0.32 eV wide at half its height at 300 K. As it came, that energy is 66 meV, for a Huang–Rhys factor of 5.4, which is only for information. The two states' parabolas cross 2.9 eV up, which is the classical barrier to capture without light. Any error in HSE06's gap passes into these energies. This isn't the light of a transition within Ce's own d or f shells, which wasn't calculated. With so little relaxation the barrier can't be told from noise either. In our tests in GaN, this method's emission peaks were 0.15 to 0.9 eV too low.", "Where Ce has a partly filled d or f shell, its levels are less sure, since r²SCAN misplaces such a shell. Much of the conduction-band bottom lies on Ce, whose 4f levels r²SCAN misplaces, so the defect's levels are less sure than usual.", "Whether a charge more negative than +1 is stable isn't known, since that turns on an energy that this method can't give.", "These numbers aren't settled, and are only for information. With the Fermi level at the valence-band top, the formation energy came out at 2.90 eV or less at a charge of +1 and 6.36 eV or less at 0. A bound isn't a run's energy, but that of the next charge with a weakly bound carrier added.", "O₂ is taken as no richer than at 1000 K and 1 bar, and all else is at 0 K. With the Fermi level less than 1.33 eV above the valence-band top its energy is below zero, so it would form until it had pushed the Fermi level back.", "The size correction reaches 2.4 eV in the first supercell, so the energy at a charge of +4 and +3 is less sure. The charge +3 is stable by only 0.04 eV, which is within this method's error, so it may not be stable at all. Each charge's spin was chosen in PBEsol, at a k-point that splits degenerate levels, so a higher one may be the true one. Only the nearest neighbours are listed, so longer bonds may be left out. HSE06 often makes so wide a gap too narrow, by a few tenths of an eV or, in the widest, by over 2 eV, so levels may lie further from one edge or both than is given, and one just inside the true gap may be missed. The edges' error also passes into the formation energies of charged states, and of those with a shallow or localised carrier."]}, "run_times": {"this_property": ["Our DFT code, r²SCAN single point, 6 runs: from 2 s (3 atoms, 6×6×6 k-mesh) to 26 min (61 atoms, 1 k-point, spin-polarised, charged cell) on 4 vCPUs, summing to 45 min.", "Our DFT code, HSE06 single point with band energies (3 atoms, 6×6×6 k-mesh, bands at 4 k-points): 15 s on 16 vCPUs (AMD EPYC).", "Our DFT code, r²SCAN single point with band energies (3 atoms, 432 k-points, bands at 4 k-points): 3 s on 4 vCPUs (AMD EPYC).", "Our DFT code, r²SCAN DFPT Γ-point phonons, permittivity and Born charges with their ground state (3 atoms, 7×7×7 k-mesh, 8×8×8 k-mesh for the field's response in a reduced basis, 12×12×12 k-mesh for the sum of the electric susceptibility): 41 s on 4 vCPUs (AMD EPYC).", "pydefect, finite-size charge corrections, 18 runs: 2 to 3 s each on 4 vCPUs, summing to 42 s.", "Its runs, timed or not, include those on the perfect crystal, and any on an element, but not those behind its hull of competing phases."]}}